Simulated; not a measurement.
{"fragment": "SiH3Cl", "formula": "SiH3Cl", "covered_by": "PF3*, 2 in the cell, or 1.7 a nm²", "face": "NiSi₂(111)", "about": "Part of a network of reactions for the thermal atomic layer deposition of NiSi2 on itself. The slab was cut from the crystal at rev-vdW-DF2's lattice (a = 5.437 Å), and is 10.9 Å thick, with its lowest 50% of atoms held and Si outermost. In rev-vdW-DF2 it had the lowest surface energy of 18 endings of 9 low-index faces that aren't polar, each in its smallest cell, at chemical potentials midway between those of the film's equilibria with its two neighbouring solids. In rev-vdW-DF2's tests of this slab with Cl, CO and an adatom, a finer k-mesh than the energies' moved an energy of adsorption by up to 0.02 eV (2.5%), a wider cell (where the site was the same) by 0.009 eV (1.1%), and more held layers by 0.01 eV (1.2%), where the percentages are of those energies' mean size.", "method": "Plane-wave PAW DFT in our DFT code. rev-vdW-DF2 made the structures and vibrations, from starts that learned potentials proposed, and r²SCAN+rVV10, optB88-vdW and RPBE are single points on those structures. optB88-vdW is close kin to rev-vdW-DF2, so their agreement shows little. RPBE has no dispersion, so it binds large fragments too weakly, to the slab and to each other. A star marks what is adsorbed. Energies are electronic, with no zero-point energy unless they say so. PET-MAD ran with D3 dispersion. The slab is Ni36Si72, with its lowest 54 atoms held, in a cell of 1.15 nm² by 30 Å, with a dipole correction. Its k-mesh is 2×2 shifted for structures and 3×3 shifted for energies, which are extrapolated from a Gaussian smearing of 0.2 eV. Each energy had a search for lower electronic states. rev-vdW-DF2's also tested for a magnet, and the other methods have spin only where it found one. In a bond or a structure the slab's atoms are marked (s) and the layer's (l), and z is from the slab's highest atom under the layer alone. Atoms count as bonded within 1.22 times the sum of their covalent radii plus 0.1 Å, and hollows of different stacking aren't told apart. Wavenumbers are with the slab held still, so by the reduced mass the stretch of a bond to one of its atoms is too low, by up to about half where that atom is much the lighter. The layer is held still too, so the stretch of a heavy atom's bond to one of its light atoms can be several times too low. The layer's copies are spectators, and whatever the equation names is added to them. Every structure has that same count, which stay whole on the slab but are arranged anew, and its energy is taken against the layer alone, as its own search arranged it, which needn't be the lowest way. What is added can squeeze the spectators into the rest of a small cell, which can cost more than on a wide face at this coverage. Only a metal atom that is added, bare or in a complex, may bond to spectators, and not if one of its ligands is their like. Any other bond to one counts as another species, and so as another step. Whether such a layer would form, or last at a process's temperature, isn't tested here.", "the_layer_alone_in_rev-vdW-DF2": {"copies_by_their_bonds": {"P to 1 Si": 2}}, "known_errors": ["Against 9 binding energies of H, O and small molecules on Ru, Rh and Ir, derived from measurements, the mean absolute error was 0.33 eV (29% of the mean size) in rev-vdW-DF2, 0.49 (43%) in r²SCAN+rVV10, 0.33 (29%) in optB88-vdW and 0.29 (25%) in RPBE. In rev-vdW-DF2, all of them were too strong. RPBE's error is mostly that of NH₃ and two alkanes, which it binds too weakly or not at all. In rev-vdW-DF2, 7 differences between them of over 0.2 eV (0.61 on average) were 25% off, and 100% had the right sign. So rev-vdW-DF2 missed our pass mark (0.2 eV and 25%, with differences under 50% off and 85% right in sign). Trends between faces are barely tested. No measured case had a halogen, a precursor or a large ligand, or was on Mo or a compound.", "That check is of clean faces. Among spectators only two values were checked, water's binding among O on Ru and CO's barrier to burning among O on Rh (with 0.44 of a layer, against the measured 0.5), and the mean absolute error was 0.18 eV (20% of the mean size) in rev-vdW-DF2, 0.33 (37%) in r²SCAN+rVV10, 0.18 (21%) in optB88-vdW and 0.27 (30%) in RPBE. These are too few for a pass.", "A lower arrangement may exist. A fragment that is no step's reactant has seldom had such a start.", "Of 161 random states and tops on covered faces, a search twice as long from another seed found one lower by over 0.1 eV for 29 (18%), by 1.12 eV at most, and only a higher one for 25. It found one for 1 of the 2 that had none.", "In 14 random cases with no spin in the narrower cells, VASP's r²SCAN+rVV10 gave the saddles' heights over their two ends within 0.008 eV of this program's on average (1.0% of their mean size), and 0.04 eV at worst."], "search": "The learned potential PET-MAD relaxed 56 starts, and then 32 changes to the lowest. The starts brought the free molecule down onto the layer or into a hole in it, or took its poses from the clean face, so a lower form may lie behind a barrier. Some were set aside, as a spectator rose out of contact with the slab (1 start). Another learned potential relaxed the lowest again. DFT relaxed 5 of the proposed structures.", "reaction": "SiH3Cl(g) → SiH3Cl*", "its_energy_eV": {"covered": {"rev-vdW-DF2": -0.32, "r²SCAN+rVV10": -0.3, "optB88-vdW": -0.42, "RPBE": 0.17, "range": "0.59 eV, 195% of their mean size (0.12 eV without RPBE)", "signs": "differ, but only by RPBE's"}, "clean": {"rev-vdW-DF2": -0.29, "r²SCAN+rVV10": -0.3, "optB88-vdW": -0.36, "RPBE": 0.15}}, "rise_from_the_clean_face_eV": {"rev-vdW-DF2": -0.03, "r²SCAN+rVV10": 0.0, "optB88-vdW": -0.06, "RPBE": 0.02, "range": "0.08 eV, of values near zero (0.06 eV without RPBE)", "signs": "too near zero to tell"}, "in_rev-vdW-DF2": {"bonded": "it lies clear of the slab", "bonded_on_the_clean_face": "no bond to the slab", "bonds_to_the_slab_Å": "none, and the nearest contact is 3.27 Å", "own_bonds_Å": {"Si1–H2": 1.49, "Si1–H3": 1.49, "Si1–H4": 1.49, "Si1–Cl5": 2.08}, "bader_charge_e": -0.02, "bader_charges_e": {"Si1": 2.68, "H2": -0.65, "H3": -0.64, "H4": -0.65, "Cl5": -0.77}, "work_function_eV": {"the_layer_alone": 4.33, "with_it": 4.28}, "wavenumbers_cm-1": "21 33 44 59 66 111 512 627 645 901 910 917 2171 2186 2191", "to_the_nearest_spectators_Å": ["H3–F(l) 2.88", "Si1–F(l) 3.45"], "structure_Å": "Si1 0.00 0.00 3.67; H2 1.31 0.05 2.97; H3 -0.79 -1.19 3.24; H4 0.19 0.00 5.14; Cl5 -1.08 1.69 3.16; F(l) -3.64 -1.47 2.99; F(l) 1.32 -3.14 3.12"}, "run_times": ["a search for a fragment's layers with the learned potential PET-MAD (144 atoms): 3,262 s on 16 vCPUs (AMD EPYC).", "anneals by molecular dynamics, and relaxations with a learned potential, and not DFT (116 atoms): 118 s on one shared H100.", "relaxations with a learned potential, and not DFT, 2 runs (116 to 121 atoms): 2 to 3 s each on one shared H100.", "rev-vdW-DF2 relaxation of a slab in our DFT code, 9 runs (116 to 121 atoms): 98 to 606 s each on 16 vCPUs (AMD EPYC, Intel Xeon).", "rev-vdW-DF2 single point on a slab in our DFT code, with a search for lower electronic states, 4 runs (116 to 121 atoms): 29 to 611 s each on 16 vCPUs (AMD EPYC, Intel Xeon).", "a search for a fragment's poses with the learned potential PET-MAD (113 atoms): 447 s on 16 vCPUs (AMD EPYC).", "a search for a fragment's poses among spectators with the learned potential PET-MAD (121 atoms): 456 s on 16 vCPUs (Intel Xeon).", "r²SCAN+rVV10 single point on a slab in our DFT code, with a search for lower electronic states, 2 runs (116 to 121 atoms): 179 to 309 s each on 16 vCPUs (AMD EPYC, Intel Xeon).", "optB88-vdW single point on a slab in our DFT code, with a search for lower electronic states, 2 runs (116 to 121 atoms): 109 to 174 s each on 16 vCPUs (Intel Xeon).", "RPBE single point on a slab in our DFT code, with a search for lower electronic states, 2 runs (116 to 121 atoms): 99 to 116 s each on 16 vCPUs (Intel Xeon).", "rev-vdW-DF2 force constants of an adsorbate by finite differences in our DFT code (121 atoms): 1,678 s on 16 vCPUs (Intel Xeon)."]}